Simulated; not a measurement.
{"formula": "LuIr2", "space_group": "Fd-3m", "property": "relaxed structure and ground state", "method": {"name": "PBE", "program": "VASP 6.6.1", "in_general": "The crystal is relaxed with density functional theory in VASP, a plane-wave PAW code, using PBE, a GGA functional, with spin. DFT starts from a learned potential's guess (PET-MAD or PET-OMat) where that lies near the starting structure, and from the starting structure too where the guess goes far. A few collinear magnetic orders are tried wherever a moment survives, and the relaxation keeps the starting symmetry unless such an order lowers it. All this is at 0 K, for perfectly ordered crystals, without zero-point energy, spin–orbit coupling, a Hubbard U or long-range dispersion forces. VASP gives the energies, forces and stresses, and our own optimiser moves the atoms and the cell, with the stress corrected for the finite cutoff."}, "values": {"volume_Å3_per_atom": 17.72, "density_g_per_cm3": 17.48, "formation_energy_eV_per_atom": -0.788, "band_gap_eV": 0.0, "magnetic_order": "none"}, "structure": {"origin_choice": 2, "cell": {"a": 7.52}, "sites": [["Lu", "8a", 0.125, 0.125, 0.125], ["Ir", "16d", 0.5, 0.5, 0.5]], "relaxed_in": "PBE", "starting_structure": "a measured one from the Crystallography Open Database", "before_relaxation": {"space_group": "Fd-3m", "origin_choice": 2, "cell": {"a": 7.453}, "sites": [["Lu", "8a", 0.125, 0.125, 0.125], ["Ir", "16d", 0.5, 0.5, 0.5]]}}, "measured": ["Measured at an unlisted temperature: a = 7.453 Å (Takano et al., Solid State Communications 61, 611, 1987; COD 1522985). The relaxed volume is 2.7% larger."], "notes_on_the_results": {"notes": ["Relaxed LuIr₂: space group Fd-3m, 6 atoms in the primitive cell, 17.72 Å³ per atom, 17.48 g/cm³", "Neighbours: Lu has 12 Ir at 3.12 Å and 4 Lu at 3.26 Å. Ir has 6 Ir at 2.66 Å and 6 Lu at 3.12 Å [icosahedron].", "Formation energy: −0.788 eV per atom, from hcp Lu (space group P6_3/mmc) and fcc Ir (space group Fm-3m).", "Magnetism: no moments. No lower state came from starting with parallel or opposed spins.", "Band gap (PBE): none, so it is a metal. The density of states at the Fermi level, averaged over about 0.1 eV, is 0.59 per eV per atom."]}, "run_times": {"this_calculation": ["VASP, PBE single point, 9 runs (6 atoms): from 24 s (6×6×6 k-mesh, light settings) to 70 s (6×6×6 k-mesh, spin-polarised, light settings) on 16 vCPUs, summing to 6.0 min.", "The learned potential PET-OMat, finite-difference Hessian to precondition DFT's relaxation (6 atoms): 11 s on 4 vCPUs (Intel Xeon).", "VASP, PBE relaxation (6 atoms, 6×6×6 k-mesh, 3 steps): 57 s on 16 vCPUs (AMD EPYC).", "VASP, PBE single point with band energies (6 atoms, 432 k-points, bands at 45 k-points): 33 s on 16 vCPUs (AMD EPYC).", "Together these used 2.0 vCPU-hours."]}}